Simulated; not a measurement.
{"material": "amorphous Ta₃₉Ti₃₃Zr₂₈ oxide", "family": "optical oxide films and glasses", "design": {"base": "Ta", "second": "Ti", "second_percent": 33, "third": "Zr", "third_percent": 28, "fourth": null, "fourth_percent": 0}, "nominal_atomic_percent": {"O": 68.7, "Ta": 12.21, "Ti": 10.33, "Zr": 8.76}, "method": "One cell of this glass, which learned potentials quenched from the melt and DFT then relaxed. One cell's values scatter about the glass's. Springs kept the hot anions from pairing. So fast a quench leaves more disorder than a real glass has, and the composition may really crystallise or unmix. VASP then calculated the cells in r²SCAN+rVV10 at one k-point, without spin. A learned potential proposes how the ions follow a strain or a field, and directions in which it slides are pinned. That can leave one cell's modulus a fifth too high. The moduli are Voigt's averages, an upper bound. Neighbours are counted within 1.32 times the cation's usual distance to its three nearest anions, and their means are over the cations. The mean bond length averages each kind of bond's median. The formation energy is from the elements' crystals and molecules, with no correction. The electrons' responses are plain r²SCAN's. The spectrum is of independent electrons on a finer mesh, with the empty bands raised by HSE06's shift. Tauc's line is fitted where α is 30,000 to 200,000 per cm, and no gap is given where it ends well below the cells' lowest transitions. The index is at 633 nm, from ε∞ in a finite field, with that spectrum's dispersion.", "check_against_measurements": {"summary": "Against measurements on dense films and bulk glasses of oxides and oxynitrides, this method's mean error, and its root-mean-square error in a change, were: density 1% low and 5% (45 cases); Young's modulus 18% low and 21% (29 cases); index 1% high and 3% (34 cases); dielectric constant κ 3% low and 37% (76 cases); Tauc gap 13% low and 23% (31 cases, and 1 with no value). Over amorphous materials of all sorts, they were 1% high and 2% for 50 bond lengths, and 1% high and 13% for 53 coordination numbers. No formation energy or thermal conductivity was compared.", "properties": {"density": {"bar": "met", "least_change_taken_as_resolved": "12%"}, "Young's modulus": {"bar": "missed, with an error in a change of 21% (23% among films), against a bar of 11% and 64% for predicting no change", "least_change_taken_as_resolved": "26%"}, "refractive index": {"bar": "missed, with an error in a change of 4.1% among films, against a bar of 3.5% and 19% for predicting no change", "least_change_taken_as_resolved": "7%"}, "dielectric constant κ": {"bar": "missed, with an error in a change of 37% (45% among films), against a bar of 15% and 90% for predicting no change", "least_change_taken_as_resolved": "57%"}, "Tauc gap": {"bar": "missed, with an error in a change of 23%, against a bar of 9% and 39% for predicting no change", "least_change_taken_as_resolved": "26%"}, "mean bond length": {"bar": "missed, with an error in a change of 2.7% among films, against a bar of 2% and 22% for predicting no change", "least_change_taken_as_resolved": "4%"}, "mean coordination number": {"bar": "missed, with an error in a change of 13% (15% among films), against a bar of 10% and 69% for predicting no change", "least_change_taken_as_resolved": "17%"}}}, "atoms_in_the_cell": {"O": 68, "Ta": 12, "Ti": 10, "Zr": 9}, "density_g_per_cm3": 6.234, "youngs_modulus_gpa": 115.669, "mean_coordination": 6.129, "mean_bond_length_angstrom": 2.033, "formation_energy_ev_per_atom": -3.285, "static_dielectric_constant": 22.143, "refractive_index": 2.237, "tauc_gap_ev": 4.278, "bulk_modulus_gpa": 99.763, "shear_modulus_gpa": 44.258, "electronic_dielectric_constant": 4.785, "hse06_gap_between_levels_at_gamma_ev": 4.229, "failures": [], "structure_from_the_learned_potential": {"cubic_cell_side_angstrom": 10.68, "positions_angstrom": {"O": [[5.947, 6.65, 3.21], [6.866, 2.748, 1.068], [8.134, 1.504, 9.602], [7.868, 4.122, 9.38], [8.463, 8.998, 7.749], [5.064, 3.761, 10.376], [3.735, 7.108, 4.188], [2.96, 4.692, 8.668], [6.313, 9.147, 2.833], [2.696, 3.107, 0.652], [8.546, 7.694, 2.753], [5.539, 4.821, 7.936], [10.474, 3.744, 4.867], [7.455, 5.963, 0.603], [0.779, 9.238, 0.702], [3.077, 7.714, 8.867], [8.654, 10.64, 3.404], [6.105, 4.963, 5.411], [5.872, 2.325, 8.353], [3.07, 2.056, 8.372], [7.469, 1.881, 4.468], [9.954, 1.095, 1.282], [9.938, 5.564, 1.592], [4.529, 1.872, 6.214], [7.573, 0.876, 7.109], [6.253, 10.57, 9.238], [3.558, 9.495, 5.588], [2.227, 5.218, 4.093], [1.453, 10.409, 7.122], [8.473, 5.411, 4.033], [7.759, 8.782, 5.02], [5.527, 7.563, 6.286], [8.223, 6.521, 6.238], [5.885, 10.455, 5.385], [5.393, 1.142, 2.858], [8.748, 3.376, 2.892], [5.808, 8.451, 0.564], [7.016, 0.307, 0.974], [2.112, 1.231, 4.702], [1.79, 5.829, 10.546], [9.693, 0.095, 5.927], [10.381, 8.204, 5.634], [10.475, 3.452, 0.098], [1.093, 1.135, 10.14], [10.109, 0.009, 8.71], [0.306, 5.417, 7.113], [4.753, 1.295, 0.46], [10.138, 6.035, 9.462], [1.232, 2.932, 6.69], [0.81, 3.312, 2.694], [6.886, 6.707, 8.692], [4.735, 6.256, 10.364], [0.008, 6.358, 4.061], [2.272, 7.198, 6.383], [8.796, 9.527, 10.525], [3.006, 7.649, 1.235], [4.075, 9.901, 8.121], [0.779, 8.26, 8.154], [1.905, 0.667, 1.974], [3.933, 9.826, 3.037], [8.222, 3.648, 6.421], [3.54, 4.196, 5.96], [3.695, 9.814, 0.448], [9.901, 2.611, 8.053], [4.011, 4.925, 1.922], [1.577, 8.486, 3.455], [3.688, 2.937, 3.629], [6.03, 3.899, 3.25]], "Ta": [[10.198, 9.351, 7.164], [6.947, 7.403, 1.875], [8.989, 7.265, 4.678], [7.461, 3.837, 4.503], [7.975, 0.027, 5.129], [2.236, 9.325, 1.946], [3.35, 4.878, 0.073], [9.33, 4.907, 10.597], [5.318, 10.294, 1.511], [2.737, 8.952, 7.242], [4.123, 3.482, 7.597], [1.093, 2.184, 1.156]], "Ti": [[10.152, 4.716, 3.147], [6.281, 1.795, 10.239], [10.374, 10.453, 10.66], [1.835, 6.971, 4.592], [8.045, 2.568, 8.038], [4.006, 8.048, 10.484], [8.053, 10.289, 9.069], [10.253, 3.9, 6.653], [6.524, 6.244, 6.905], [6.324, 5.35, 9.668]], "Zr": [[1.385, 6.31, 8.572], [4.381, 5.131, 4.044], [4.003, 0.899, 4.451], [8.163, 1.505, 2.25], [1.148, 1.49, 8.139], [5.465, 0.475, 7.368], [5.21, 8.519, 4.529], [1.845, 3.189, 4.711], [4.862, 2.933, 1.807]]}}, "structure_relaxed_by_dft": {"cubic_cell_side_angstrom": 10.669, "positions_angstrom": {"O": [[5.974, 6.643, 3.209], [6.87, 2.768, 1.071], [8.098, 1.495, 9.586], [7.828, 4.088, 9.388], [8.432, 8.998, 7.755], [5.07, 3.75, 10.358], [3.752, 7.095, 4.203], [2.957, 4.691, 8.679], [6.318, 9.142, 2.815], [2.698, 3.099, 0.662], [8.566, 7.699, 2.745], [5.528, 4.827, 7.937], [10.459, 3.746, 4.868], [7.453, 5.956, 0.594], [0.798, 9.183, 0.68], [3.072, 7.696, 8.845], [8.656, 10.635, 3.404], [6.101, 4.958, 5.412], [5.846, 2.331, 8.326], [3.045, 2.064, 8.357], [7.451, 1.89, 4.484], [9.944, 1.077, 1.281], [9.931, 5.567, 1.588], [4.521, 1.871, 6.211], [7.546, 0.895, 7.089], [6.234, 10.557, 9.219], [3.57, 9.485, 5.588], [2.227, 5.206, 4.075], [1.43, 10.393, 7.118], [8.467, 5.416, 4.017], [7.734, 8.776, 5.016], [5.538, 7.57, 6.302], [8.222, 6.517, 6.232], [5.878, 10.451, 5.368], [5.403, 1.142, 2.84], [8.744, 3.365, 2.891], [5.809, 8.463, 0.539], [7.021, 0.311, 0.953], [2.107, 1.222, 4.706], [1.783, 5.848, 10.55], [9.678, 0.115, 5.943], [10.37, 8.224, 5.614], [10.452, 3.426, 0.122], [1.093, 1.122, 10.134], [10.078, 0.003, 8.726], [0.316, 5.426, 7.086], [4.757, 1.302, 0.438], [10.114, 5.976, 9.439], [1.217, 2.935, 6.69], [0.816, 3.3, 2.699], [6.894, 6.71, 8.683], [4.729, 6.248, 10.346], [0.008, 6.345, 4.066], [2.269, 7.191, 6.376], [8.795, 9.471, 10.547], [3.054, 7.649, 1.236], [4.048, 9.894, 8.143], [0.765, 8.25, 8.15], [1.891, 0.639, 1.975], [3.941, 9.812, 3.02], [8.207, 3.66, 6.427], [3.533, 4.198, 5.952], [3.684, 9.818, 0.426], [9.875, 2.609, 8.052], [4.023, 4.918, 1.918], [1.571, 8.463, 3.451], [3.691, 2.925, 3.633], [6.031, 3.901, 3.244]], "Ta": [[10.172, 9.34, 7.161], [6.957, 7.422, 1.87], [8.986, 7.268, 4.661], [7.458, 3.842, 4.497], [7.959, 0.041, 5.127], [2.245, 9.302, 1.944], [3.333, 4.875, 0.073], [9.292, 4.88, 10.6], [5.313, 10.29, 1.482], [2.722, 8.943, 7.232], [4.118, 3.473, 7.583], [1.092, 2.169, 1.157]], "Ti": [[10.146, 4.711, 3.14], [6.27, 1.847, 10.213], [10.371, 10.408, 10.666], [1.837, 6.951, 4.585], [8.022, 2.562, 8.008], [4.019, 8.061, 10.439], [8.033, 10.255, 9.106], [10.248, 3.906, 6.654], [6.533, 6.245, 6.904], [6.307, 5.356, 9.667]], "Zr": [[1.378, 6.301, 8.569], [4.388, 5.12, 4.038], [4.004, 0.905, 4.435], [8.16, 1.497, 2.239], [1.116, 1.484, 8.135], [5.445, 0.457, 7.363], [5.23, 8.505, 4.524], [1.84, 3.18, 4.703], [4.872, 2.94, 1.803]]}}, "run_times": ["melt and quench on the learned potential PET-MAD-S 1.6 (with VASP's single points, to correct its pressure), 6 runs (96 to 99 atoms): 7,359 to 8,006 s each on 4 vCPUs (AMD EPYC).", "r²SCAN+rVV10 relaxation in VASP, 6 runs (96 to 99 atoms): 507 to 3,713 s each on 16 vCPUs (AMD EPYC).", "r²SCAN response to a field in VASP, 4 runs (99 atoms): 1,929 to 2,267 s each on 16 vCPUs (AMD EPYC).", "r²SCAN+rVV10 force constants in VASP, 4 runs (99 atoms): 800 to 965 s each on 16 vCPUs (AMD EPYC).", "r²SCAN+rVV10 elastic constants in VASP, 6 runs (96 to 99 atoms): 901 to 1,432 s each on 16 vCPUs (AMD EPYC).", "HSE06 levels in VASP, 4 runs (99 atoms): 171 to 311 s each on 16 vCPUs (AMD EPYC, Intel Xeon).", "r²SCAN optical spectrum in VASP, 4 runs (99 atoms): 910 to 1,138 s each on 16 vCPUs (AMD EPYC)."]}